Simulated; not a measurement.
{"formula": "CaLa2Zn9", "space_group": "R-3m", "property": "relaxed structure and formation energy", "method": {"name": "r²SCAN", "program": "dft", "known_error": "On alloys and other crystals with few anions or none in our tests, it missed measured formation enthalpies by 0.05 eV per atom and volumes by 1.5% on average. Its competing phases and elements may have used any of our builds. Put on one zero, their energies agreed within 0.13 meV per atom in nine of ten, but about one magnetic run in fifty ended in another state."}, "notes": ["A learned potential took the relaxation's first steps, and DFT finished it. No distortion of lower symmetry was looked for, except any that an order of spins or orbitals brings, so the crystal may be unstable against one.", "The hull is built from a list of measured and predicted phases of these elements, in the same method. Most of those were relaxed by a learned potential and then loosely by DFT, which in a few left the potential's cell as it was.", "The states at the Fermi level are averaged over about 0.1 eV.", "A label such as Zn1 counts that element's sites, in the structure's order.", "The formation energy is relative to fcc Ca, double hcp La and hcp Zn.", "Our list of phases has no other structure of this formula, so none was compared."], "structure": {"cell": {"a": 5.508, "c": 26.263}, "sites": [["Ca", "3a", 0, 0, 0], ["La", "6c", 0, 0, 0.1446], ["Zn", "3b", 0, 0, 0.5], ["Zn", "6c", 0, 0, 0.3345], ["Zn", "18h", 0.1658, 0.8342, 0.2542]], "relaxed_in": "r²SCAN", "before_relaxation": {"source": "a calculated one from the Alexandria database", "space_group": "R-3m", "cell": {"a": 5.586, "c": 26.439}, "sites": [["Ca", "3a", 0, 0, 0], ["La", "6c", 0, 0, 0.1421], ["Zn", "3b", 0, 0, 0.5], ["Zn", "6c", 0, 0, 0.3348], ["Zn", "18h", 0.1651, 0.8349, 0.2532]]}}, "values": {"formation_energy_eV_per_atom": -0.286, "energy_above_hull_meV_per_atom": 77, "cohesive_energy_eV_per_atom": 2.22, "band_gap_eV": 0.0, "states_at_fermi_level_per_eV_per_atom": 0.53, "unenhanced_sommerfeld_coefficient_mJ_per_K2_per_mol_of_atoms": 1.26, "density_g_per_cm3": 6.54, "volume_Å3_per_atom": 19.16, "magnetic_order": "none", "dimensions_of_bonding": 3, "is_polar": false, "nearest_neighbours_Å": {"Zn–Zn": 2.6, "Ca–Zn": 3.18, "La–Zn": 3.23}, "neighbours": {"Ca": "18 Zn (6 at 3.18 and 12 at 3.45 Å) and 2 La at 3.80 Å", "La": "12 Zn (3 at 3.23, 6 at 3.25 and 3 at 3.28 Å), 3 La at 3.38 Å and 1 Ca at 3.80 Å", "Zn1": "6 Zn at 2.80 Å and 6 La at 3.23 Å [icosahedron]", "Zn2": "9 Zn (3 at 2.60, 3 at 2.64 and 3 at 3.18 Å) and 3 Ca at 3.18 Å", "Zn3": "7 Zn at 2.60 to 2.80 Å, 3 La (2 at 3.25 and 1 at 3.28 Å) and 2 Ca at 3.45 Å [icosahedron]"}, "lowest_mixture_of_other_formulas": [{"formula": "LaZn4", "space_group": "Cmcm", "share_of_atoms": 0.625, "formation_energy_eV_per_atom": -0.372, "structure_is_from": "the Materials Project"}, {"formula": "CaLaZn4", "space_group": "Imm2", "share_of_atoms": 0.25, "formation_energy_eV_per_atom": -0.359, "structure_is_from": "OQMD"}, {"formula": "CaZn2", "space_group": "Imma", "share_of_atoms": 0.125, "formation_energy_eV_per_atom": -0.318, "structure_is_from": "the Materials Project"}], "energy_above_that_mixture_meV_per_atom": 77}, "notes_on_the_results": {"notes": ["No lower state came from starting with parallel or opposed spins."]}, "run_times": {"relaxation_and_ground_state": ["The learned potential PET-MAD, first guess at the structure, which DFT may not use (12 atoms): 13 s on 4 vCPUs (AMD EPYC).", "r²SCAN single point, 8 runs (12 atoms): from 11 s (196 k-points, light settings) to 31 s (196 k-points, spin-polarised, light settings) on 4 vCPUs (Intel Xeon), summing to 2.5 min.", "r²SCAN single point, 4 runs (24 atoms, spin-polarised, light settings): from 11 s (98 k-points) to 33 s (100 k-points) on 16 vCPUs (Intel Xeon), summing to 81 s.", "r²SCAN relaxation (12 atoms, 196 k-points, 5 steps): 10 s on 16 vCPUs (Intel Xeon).", "r²SCAN single point with band energies (12 atoms, 196 k-points, bands at 98 k-points): 9 s on 16 vCPUs (Intel Xeon).", "Together these used 38 vCPU-minutes."]}}